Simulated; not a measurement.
{"formula": "Sc5Co4Au", "space_group": "P4/mmm", "property": "magnetic ground state among collinear orders", "method": {"name": "r²SCAN", "program": "dft", "known_error": "On metals of V to Ni other than oxides and halides in our tests, it told rightly whether a magnet has a net moment or is an antiferromagnet in 82 of 96, made strong magnets' net moments 14% too large on average, and gave moments to 13 of 22 that have no magnetic order. Its competing phases and elements may have used one too. Put on one zero, their energies agreed within 0.13 meV per atom in nine of ten, but about one magnetic run in fifty ended in another state."}, "notes": ["The moments are spins alone, and a site's is that within a sphere whose radius is about 0.4 of its atom's shortest bond.", "A label such as Sc1 counts that element's sites, in the structure's order.", "r²SCAN puts the magnetic metals Cr, Fe and Co too low in energy beside many of their compounds, so one that has been made can seem unstable, most of all where that element is among its competing phases.", "Plain r²SCAN's moments in the antiferromagnetic metals that we tested were about right where the measured ones are large, but 1 to 2 μB too high where those are about 2 μB or less. Plain r²SCAN also gives moments, small or large, to many metals that have no magnetic order."], "caution": "Some of these results are doubtful; see the notes after them.", "values": {"magnetic_order": "antiferromagnetic", "kind_of_order_is_decided_in_this_method": false, "net_moment_μB_per_formula_unit": 0.0, "site_moments_μB": {"Sc1": [0.41, -0.41], "Sc2": [0.37, -0.37], "Sc3": [0.24, -0.24], "Co1": [1.19, -1.19], "Co2": [1.29, -1.29]}, "list_of_orders": [{"order": "parallel spins", "energy_meV_per_magnetic_atom": 0}, {"order": "the ground state's order (spins opposed in none of the Co1–Co1 pairs at 3.13 Å, none of the Co1–Co2 pairs at 3.16 Å and all of the Co2–Co2 pairs at 6.55 Å)", "energy_meV_per_magnetic_atom": 4.6}, {"order": "spins opposed in all of the Co1–Co1 pairs at 3.13 Å, none of the Co1–Co2 pairs at 3.16 Å and none of the Co2–Co2 pairs at 6.55 Å", "energy_meV_per_magnetic_atom": 9.2}]}, "structure": {"cell": {"a": 3.169, "c": 16.251}, "sites": [["Sc", "1a", 0, 0, 0], ["Sc", "2g", 0, 0, 0.1918], ["Sc", "2g", 0, 0, 0.3841], ["Co", "2h", 0.5, 0.5, 0.0968], ["Co", "2h", 0.5, 0.5, 0.2923], ["Au", "1d", 0.5, 0.5, 0.5]], "relaxed_in": "r²SCAN", "starting_structure": "a calculated one from the Open Quantum Materials Database"}, "ground_state": {"method": "r²SCAN", "program": "dft", "energy_above_hull_meV_per_atom": 4}, "notes_on_the_results": {"notes": ["By their coarse meshes of k-points, the list's energies can be several meV off.", "The magnetic order is undecided, since the lowest states are too close to rank with confidence. One of them has a net moment of 1.7 μB per formula unit, and the values are for another. Spins are parallel out to 6.34 Å, and opposed in all of the Co2–Co2 pairs at 6.75 Å and in none of the Co1–Co2 pairs at 7.07 Å.", "This is the lowest state found from 29 collinear starts. The list's distances and energies, per Co, are from rougher runs with fewer k-points, on the structure relaxed from parallel spins. With the two compared states relaxed and with the full k-points, this state lies 2.5 meV per Co below parallel spins. The list leaves out further states, from +13.4 up.", "Its bands and formation energy have no values with spin–orbit coupling, since the run with it ended with other moments than the run without, which may or may not be the coupling's doing.", "The sizes of their spin moments in μB with the coupling, and in brackets without it, are: Sc 0.03 to 0.21 (0.23 to 0.41), Co 0.14 to 1.34 (1.20 to 1.30)."]}}